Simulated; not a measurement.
{"formula": "Fr2RbCmF6", "space_group": "Fm-3m", "property": "band gap", "method": {"name": "HSE06, without phonons or spin–orbit coupling, but for the values that name the coupling", "program": "dft", "known_error": "We have no test on such magnets, and in our tests on four magnetic dioxides of actinides HSE06 missed the measured gap by 0.3 eV on average."}, "notes": ["That is with the moments along c, and is only an estimate, since a magnet's band edges may be other states in the two methods.", "The remaining notes are on the crystal's structure and ground state.", "Nearly all the compounds of Cm and Fr from which the hull is built are copies of like elements' compounds, so a missing competing phase is likelier than usual.", "r²SCAN can choose the wrong magnetic order, or give one to a crystal that really has none."], "caution": "The crystal's structure or ground state is in some doubt; see the notes after the results.", "structure": {"cell": {"a": 9.879}, "sites": [["Fr", "8c", 0.25, 0.25, 0.25], ["Rb", "4a", 0, 0, 0], ["Cm", "4b", 0.5, 0.5, 0.5], ["F", "24e", 0.2707, 0, 0]], "relaxed_in": "r²SCAN", "starting_structure": "a guess, made by putting other elements into another crystal's structure, with its cell estimated from like compounds, by learned potentials and a fit to DFT's volumes"}, "values": {"band_gap_eV": 5.26, "gap_type": "direct", "valence_top_at": "Γ", "conduction_bottom_at": "Γ", "least_direct_gap_eV": 5.26, "band_gap_with_spin_orbit_eV": 4.48}, "ground_state": {"method": "r²SCAN", "program": "dft", "energy_above_hull_meV_per_atom": 13, "band_gap_eV": 3.65, "band_gap_with_spin_orbit_eV": 2.88, "magnetic_order": "ferromagnetic", "kind_of_order_is_decided_in_this_method": false}, "notes_on_the_results": {"notes": ["Both edges belong to the majority spin.", "The gap with spin–orbit coupling is HSE06's, less the 0.78 eV that the coupling takes from the gap in r²SCAN on this structure.", "The remaining notes are on the crystal's structure and ground state.", "The magnetic order is undecided, since the lowest states are too close to rank with confidence.", "The gap depends on the order: in r²SCAN and on the same k-points, another state, with opposed spins and no net moment, has a gap that is 0.07 eV wider."]}, "run_times": {"this_property": ["HSE06 single point with band energies (10 atoms, 3×3×3 k-mesh, bands at 3 k-points, spin-polarised): 3.1 min on 16 vCPUs (Intel Xeon)."]}}